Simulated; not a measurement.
{"formula": "Zr6NbZn5", "space_group": "Immm", "property": "relaxed structure and formation energy", "method": {"name": "r²SCAN", "program": "dft", "known_error": "On alloys and other crystals with few anions or none in our tests, it missed measured formation enthalpies by 0.05 eV per atom and volumes by 1.5% on average. Its competing phases and elements may have used any of our builds. Put on one zero, their energies agreed within 0.13 meV per atom in nine of ten, but about one magnetic run in fifty ended in another state."}, "notes": ["A learned potential took the relaxation's first steps, and DFT finished it. No distortion of lower symmetry was looked for, except any that an order of spins or orbitals brings, so the crystal may be unstable against one.", "The hull is built from a list of measured and predicted phases of these elements, in the same method. Most of those were relaxed by a learned potential and then loosely by DFT, which in a few left the potential's cell as it was.", "In our tests the cohesive energies of 22 transition metals missed by 0.4 eV per atom on average, and a compound carries its elements' errors in proportion.", "The states at the Fermi level are averaged over about 0.1 eV.", "A label such as Zr1 counts that element's sites, in the structure's order.", "The formation energy is relative to ω-Zr (lower in r²SCAN than its usual form), bcc Nb and hcp Zn.", "Our list of phases has no other structure of this formula, so none was compared."], "structure": {"cell": {"a": 4.749, "b": 6.659, "c": 14.24}, "sites": [["Zr", "4g", 0, 0.253, 0], ["Zr", "8l", 0, 0.2495, 0.333], ["Nb", "2b", 0, 0.5, 0.5], ["Zn", "2c", 0.5, 0.5, 0], ["Zn", "4i", 0, 0, 0.1624], ["Zn", "4j", 0.5, 0, 0.3321]], "relaxed_in": "r²SCAN", "before_relaxation": {"source": "a calculated one from the Alexandria database", "space_group": "Immm", "cell": {"a": 4.77, "b": 6.702, "c": 14.298}, "sites": [["Zr", "4g", 0, 0.2524, 0], ["Zr", "8l", 0, 0.2497, 0.333], ["Nb", "2b", 0, 0.5, 0.5], ["Zn", "2c", 0.5, 0.5, 0], ["Zn", "4i", 0, 0, 0.1632], ["Zn", "4j", 0.5, 0, 0.3323]]}}, "values": {"formation_energy_eV_per_atom": -0.244, "energy_above_hull_meV_per_atom": 24, "cohesive_energy_eV_per_atom": 4.24, "band_gap_eV": 0.0, "states_at_fermi_level_per_eV_per_atom": 0.88, "unenhanced_sommerfeld_coefficient_mJ_per_K2_per_mol_of_atoms": 2.07, "density_g_per_cm3": 7.13, "volume_Å3_per_atom": 18.76, "magnetic_order": "none", "dimensions_of_bonding": 3, "is_polar": false, "nearest_neighbours_Å": {"Zr–Zn": 2.86, "Zr–Nb": 2.91}, "neighbours": {"Zr1": "6 Zn (2 at 2.86, 2 at 2.89 and 2 at 2.90 Å), 2 Nb at 2.91 Å and 6 Zr (1 at 3.29, 4 at 3.36 and 1 at 3.37 Å)", "Zr2": "7 Zn (1 at 2.88, 5 at 2.90 and 1 at 2.94 Å), 1 Nb at 2.91 Å and 6 Zr at 3.32 to 3.36 Å", "Nb": "8 Zr at 2.91 Å and 6 Zn (4 at 3.31 and 2 at 3.33 Å)", "Zn1": "8 Zr (4 at 2.89 and 4 at 2.90 Å) and 2 Nb at 3.33 Å", "Zn2": "8 Zr (2 at 2.86, 4 at 2.90 and 2 at 2.94 Å), 2 Nb at 3.31 Å and 4 Zn (2 at 3.33 and 2 at 3.39 Å)", "Zn3": "8 Zr (2 at 2.88 and 6 at 2.90 Å) and 6 Zn (2 at 3.33, 2 at 3.37 and 2 at 3.39 Å)"}, "lowest_mixture_of_other_formulas": [{"formula": "ZrZn", "space_group": "Pm-3m", "share_of_atoms": 0.833, "formation_energy_eV_per_atom": -0.322, "structure_is_from": "the Materials Project"}, {"formula": "Nb", "share_of_atoms": 0.083}, {"formula": "Zr", "share_of_atoms": 0.083}], "energy_above_that_mixture_meV_per_atom": 24}, "notes_on_the_results": {"notes": ["No lower state came from starting with parallel or opposed spins."]}, "run_times": {"relaxation_and_ground_state": ["The learned potential PET-MAD, first guess at the structure, which DFT may not use (12 atoms): 13 s on 4 vCPUs (AMD EPYC).", "r²SCAN single point, 9 runs (12 atoms): from 10 s (144 k-points, light settings) to 36 s (144 k-points, spin-polarised, light settings) on 4 vCPUs (AMD EPYC), summing to 3.3 min.", "r²SCAN single point (12 atoms, 432 k-points): 9 s on 16 vCPUs (AMD EPYC).", "r²SCAN relaxation (12 atoms, 200 k-points, 5 steps): 7 s on 16 vCPUs (AMD EPYC).", "r²SCAN single point with band energies (12 atoms, 192 k-points, bands at 175 k-points): 17 s on 16 vCPUs (AMD EPYC).", "Together these used 23 vCPU-minutes."]}}